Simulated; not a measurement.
{"film": "W", "face": "W(110)", "precursor": "WF6", "co_reactants": ["CH3OH"], "about": "A calculated cycle of thermal atomic layer deposition (ALD), in growth on one face of the film itself, so it says nothing of nucleation on another material. Its values are calculated, and use a measurement only where they say so. The precursor and the process may never have been tried, and volatility wasn't calculated. * marks an adsorbed species, (g) a gas and (s) a solid. Formulas show which atoms are joined, and no multiple bonds.", "caveat": "In rev-vdW-DF2's tests of this slab with Cl, CO and an adatom, a finer k-mesh than the energies' moved an energy of adsorption by up to 0.04 eV (2.1%), a wider cell (where the site was the same) by 0.010 eV (0.5%), and more held layers by 0.02 eV (0.8%), where the percentages are of those energies' mean size.", "series": ["Thermal ALD on W(110) with CH3OH, in which the metal's precursor changes", "Thermal ALD on W(110) from WF6, in which the co-reactant changes", "Thermal ALD from WF6 and CH3OH, in which the film or its face changes"], "conditions": "WF6 at 10 Pa for 2 s, then CH3OH at 100 Pa for 10 s, each followed by 5 s in vacuum.", "method": {"slab": "The slab was cut from the crystal at rev-vdW-DF2's lattice (a = 3.172 Å), and is 6.7 Å thick, with its lowest 50% of atoms held.", "dft": "Plane-wave PAW DFT in our DFT code. Each adsorbed fragment and each step was calculated alone on a slab about 11 to 14 Å wide. Learned potentials proposed poses and paths, and rev-vdW-DF2 gave the structures and the adsorbates' harmonic vibrations. r²SCAN+rVV10, optB88-vdW and RPBE are single points on those. optB88-vdW is close kin to rev-vdW-DF2, so their agreement shows little. RPBE has no dispersion, and can leave a molecule unbound on those structures, which acts as a false barrier to its landing, so its kinetics means little for bulky precursors.", "network": "The steps were listed by rule: the loss of each ligand, the scissions of small fragments, chosen transfers of H and of ligands, and the ways to volatile products. A step outside that list may be faster. A metal complex or silane that any of our cycles doses is taken only in the pose in which it lands, even where a step makes it on the face. Some have a form that is lower by 0.2 to about 2 eV, so such a step can be far too slow. No step here joins C* to C2*, which can matter. ", "rates": "Harmonic transition-state theory, on the adsorbates' own modes less a saddle's lowest, with those under 50 cm⁻¹ raised to that, and ideal gases with their full entropy. There's no tunnelling, and equivalent paths count once. Diffusion and a molecule's landing in its adsorbed state are assumed to have no barrier. An atom joins or leaves a solid, with no barrier, as a bare adatom. On a flat face a lone one usually lies well above the solid, so the last ligand may leave more easily at a real step or island. A metal atom can also do so with one of the face's O, as at a kink, and in a further run with one halogen. Either can give etching, which may or may not be real. Where DFT's layers of a compound film's own elements, or of Al or Zn, gather into islands, atoms also pass straight between those and the solids, which can speed etching as well as growth, though a step's values are a lone adatom's. Other atoms first have to leave theirs.", "simulation": "Our own mean-field rate equations, with 15 sites a nm² and nothing fitted to measurements, ran from the clean face for up to 100 cycles. Residues can go on building up for thousands, so even a growth that isn't marked as still changing may later fall, or stop. By-products never return, one with a metal, Si or B but no C or H leaves no faster than its vapour pressure in that functional allows (where it isn't also a reactant, and the calculated solids and 100 Pa of O2 can make it up; RPBE's is often many powers of ten above the others', and can give false etching), and the face keeps its structure. In a cycle, residues stay on top and block the face, and a solid that their chemical potentials favour is only noted. The precursor was also run by itself, on the steps that all its cycles on this face share, and once more with its metal's carbides, nitrides, oxides and phosphides free to grow and one atomic layer of the film within reach. Any carbon of its own can also become graphite, with no barrier, in a third such run, and in no other. In those three its own O, and its N except on a nitride, are crowded as its other fragments are. No other solid has a surface of its own, so the model can miss the growth of an oxide that ends a real window. The cycles ended sooner only where they repeated exactly, or were very slow to integrate. Any others are marked as still changing if their deposit varied by over 5% plus 0.005 atoms a nm² in the last 30, unless they swing. A swing's mean can depend on the time steps. Bare foreign adatoms that are under 1e-20 a site name no solid, unless the face also holds islands of them, or bare carbon chains.", "crowding": "A fragment's binding weakens as in DFT's layers of it, or of one with the same two or more atoms other than H, and steeply beyond the densest, which a small cell can make too sharp for a large ligand. Any other, and NH3, is raised by the layer's spreading pressure times its van der Waals footprint, and if it's volatile by at most its binding. Any attraction in DFT's layers is left out, unless single atoms gather into islands. A gas with a calculated vapour pressure counts as volatile above 1e-4 Pa, a sharp switch that can itself start or stop the growth. Only this cycle's own layers lend their curves, so another cycle on this face may crowd the same fragment differently. A molecule that may lie on top of the layer takes almost no room, so one that evaporates slowly can pile up past a layer. A metal complex's saddle is raised as its reactants are, and any other by the mean of its two sides. There are no hydrogen bonds between unlike species, so NH3 and H2O are hindered too much. In 5678 of our rev-vdW-DF2 calculations of a fragment or a saddle in a layer of another, made after this rule was chosen, the mean rise was 0.52 eV, and 0.80 eV by this rule, whose mean error was 0.50 eV (77% of the rises' mean size). 40% of those layers were of O, CO, Cl or F, and 75% on pure metals. A full layer can jam, since a step's products need their whole size in it, which can give a false lack of growth. Growth can be very sensitive to those sizes: making one residue 7% smaller cut one cycle's a hundredfold, and giving fragments that differ only in H their own sizes, in place of one, moved some onsets by over 200 K, in several functionals alike. The model also assumes that H crowds only H, that bare metal atoms crowd only each other, that a co-reactant's own O, N, halogen, Si, B, Al or Zn species crowd only each other (but for O beside a halide or oxide precursor), and that all the rest crowd each other. In DFT's layers those groups do crowd each other. The assumption stands in for a real layer's defects and for reactions on top of it, so the groups' amounts can add up to more than a real face holds. One further run has a single group."}, "checks_against_measurements": ["This model missed our pass mark against published processes (70% of each outcome right, and temperatures within 50 K, better than guessing their median and 75% in order). So did an earlier version, whose cases guided its changes. It ran at its own doses, on flat faces, and is fitted to no case, but wasn't built blind to any. Growth counted, self-limited or not, at any temperature that the paper tried, unless one foreign solid stayed favoured. The figures are rev-vdW-DF2's. Its new cases are too few for a pass. Of 6 processes that grew the metal, it grew it in 3, but all of those are just old cases with one more dose. In 6 that grew an oxide or a nitride, it grew no metal, but nothing else either. For 7 precursors, its temperatures of decomposition were a mean 219 K from the published ones (42% of the absolute temperature; +162 K with its sign), or 120 K (23%; +40 K) if their carbon can become graphite, against 85 K for guessing their median. Many of the published ones are only upper bounds, and one is disputed. On the old cases, which are no test of the changes, it grew the metal in 19 of the 24 that did (RPBE in 4, and rev-vdW-DF2 in 2 if every adsorbate crowds every other), and wrongly in 3 of the 11 that didn't. It was off by 78 K (16%; +58 K) in 18 lowest reported temperatures of growth, against 47 K for guessing, and by 267 K (50%; +255 K) in 8 of decomposition, or 126 K (24%; +37 K) with graphite, against 86 K. Temperatures outside 50 to 650 °C count as those ends, and without graphite 9 of the 15 precursors didn't decompose below 650 °C. Most of the processes that grew the metal burn the ligands of Ru, Rh or Ir, and none confirms the model's growth from a chloride, or of a silicide or an aluminide.", "The model also missed our pass mark on published processes for Co, Cu, Ni, Pt, W and four nitrides, with no silicide or aluminide among them. They were listed beforehand, but the model was then changed after runs on closely related cycles, and a few weren't calculated. In rev-vdW-DF2 it grew the metal in 13 of 15 that did (7 if every adsorbate crowds every other, and 4 in RPBE), though two of those were only a Cu precursor's own decomposition. The count stayed at 13 until more of nitrogen's steps were added, which made it 14, but that came after these results had been seen, so the gain is no test. It grew the metal in just 2 of 12 more that had been set aside as poorer tests. It grew a conducting nitride in 2 of 10 that did, and only from 450 °C. Of 28 that gave an oxide, another nitride or nothing, it wrongly grew the conductor in 11 (4 with that crowding), and nothing in 14. With O₂ or O₃ as the only co-reactant, all 12 processes of Co, Cu, Ni and W really gave oxides, but it gave the metal in 7. It was off by a mean 122 K (23% of the absolute temperature; +89 K with its sign) in 11 lowest reported temperatures of growth, most of all on the nitrides, against 79 K for guessing their median. In 11 temperatures of decomposition, many only bounds and none on Cu or Ni, it was off by 264 K (51%; +264 K), or 135 K (26%; +84 K) with graphite, against 66 K. Those figures count as 650 °C the 2 that didn't grow below that, and the 7 that didn't decompose (1 with graphite).", "Against the tabulated enthalpies of 26 whole reactions of 12 precursors (halides, carbonyls and RuO₄), for each molecule of precursor, the mean absolute error was 1.57 eV (47% of the mean size) in rev-vdW-DF2, 1.59 (47%) in r²SCAN+rVV10, 1.94 (57%) in optB88-vdW and 1.76 (52%) in RPBE. Every one was too far uphill in every method, so the methods' spread doesn't show this error. VASP repeated three of them in all but RPBE, and was a further 0.05 to 0.36 eV uphill (2% to 13% of the error). In rev-vdW-DF2, 93 differences between them of over 0.3 eV (5.1 on average) were 15% off, and 95% had the right sign. So rev-vdW-DF2 missed our pass mark (0.5 eV and 15%). For 3 that burn two precursors' ligands, the mean absolute error was 5.53 eV (8.9% of the mean size) in rev-vdW-DF2, 4.46 (7.1%) in r²SCAN+rVV10, 5.67 (9.1%) in optB88-vdW and 4.88 (7.8%) in RPBE. So rev-vdW-DF2 missed our pass mark (the same).", "Against 15 barriers of small molecules on Ru, Rh, Ir and NiAl, derived from measurements (three are those of functionals that match molecular beams, one of them RPBE), the mean absolute error was 0.41 eV (46% of the mean size) in rev-vdW-DF2, 0.50 (55%) in r²SCAN+rVV10, 0.35 (39%) in optB88-vdW and 0.16 (18%) in RPBE. On average rev-vdW-DF2 put the 7 from the gas 0.56 eV (77%) too low, the 5 splittings on the surface 0.29 eV (31%) too low and the 3 recombinations 0.28 eV (22%) too high. In rev-vdW-DF2, 29 differences between them of over 0.2 eV (0.87 on average) were 58% off, and 86% had the right sign. So rev-vdW-DF2 missed our pass mark (0.2 eV and 25%, with differences under 50% off and 85% right in sign). RPBE met it. Trends between faces are barely tested. No measured case had a halogen, a precursor or a large ligand, or was on Mo or a silicide.", "Against 9 binding energies of H, O and small molecules on Ru, Rh and Ir, derived from measurements, the mean absolute error was 0.33 eV (29% of the mean size) in rev-vdW-DF2, 0.49 (43%) in r²SCAN+rVV10, 0.33 (29%) in optB88-vdW and 0.29 (25%) in RPBE. In rev-vdW-DF2, all of them were too strong. RPBE's error is mostly that of NH₃ and two alkanes, which it binds too weakly or not at all. In rev-vdW-DF2, 7 differences between them of over 0.2 eV (0.61 on average) were 25% off, and 100% had the right sign. So rev-vdW-DF2 missed our pass mark (0.2 eV and 25%, with differences under 50% off and 85% right in sign). Trends between faces are barely tested. No measured case had a halogen, a precursor or a large ligand, or was on Mo or a compound."], "this_network": {"fragments": 51, "steps": {"with a saddle": 78, "with an estimated top": 4, "dropped, since a fragment of theirs falls apart by itself": 1}, "layers": 11}, "how_steps_are_given": "Each functional's list is the reaction energy and the barrier (electronic, in eV), and log10 of the rate constant per second at 200, 300 and 400 °C. All are for the bare face, and count from reactants that lie apart, so crowding changes them. A rate is the constant times each reactant's coverage, and a landing's is for one site at its dose's pressure. The bonds and the prefactor are rev-vdW-DF2's, and the prefactor goes with the electronic barrier at 300 °C. The lists of fastest steps rank only scissions, chosen transfers and desorption, and not additions or most other reverse steps, which may be faster.", "cycle": {"simulation": "rev-vdW-DF2's at 650 °C", "outcome": "self-limited growth, with solid WC favoured", "its last cycle's balance for each W atom, to two figures, without traces but with side reactions, which an endless supply of gas can make huge": "2.4 WF6(g) + 500 CH3OH(g) → W(s) + 1.3 WF5(g) + 0.049 WOF4(g) + 21 HCHO(g) + 480 CO(g) + 980 H2(g) + 7.4 HF(g)", "route": "One closed route along that cycle's net flows, for one unit of W. Others run beside it, so its net reaction needn't be the balance.", "net": {"reaction": "WF6(g) + 3/2 CH3OH(g) → W(s) + 3/2 CO(g) + 6 HF(g)", "electronic energy, and free energy at 200, 300 and 400 °C with each gas at 1 bar, in eV": {"rev-vdW-DF2": [5.13, 1.48, 0.79, 0.09], "r²SCAN+rVV10": [5.62, 1.97, 1.28, 0.58], "optB88-vdW": [5.46, 1.81, 1.12, 0.42], "RPBE": [4.63, 0.98, 0.29, -0.41]}, "agreement": "The functionals agree on the sign at 300 °C, where they differ by up to 0.99 eV, or 114% of its mean size.", "by_other_methods": {"about": "Enthalpy at 298 K, partly from measurement. The gases and the solid's free atoms are in each method, in Gaussians, with rev-vdW-DF2's vibrations. The atoms condense by their elements' measured enthalpies of sublimation (CRC Handbook, 2000), and a compound forms from its elements in rev-vdW-DF2. It has no spin–orbit coupling, whose lowering of a heavy atom would put deposition further downhill. No rate or simulation uses it. Against the tabulated enthalpies of 12 reductions of gaseous halides and oxides by H₂, the mean absolute error was 0.46 eV (20% of the mean size) in ωB97M-V, 0.55 (23%) in ωB97M(2) and 0.35 (15%) in CCSD(T). So ωB97M-V missed our pass mark (0.5 eV and 15%). On the 26 reactions by which the slabs' methods were checked, the mean absolute error was 0.72 eV (21% of the mean size) in ωB97M-V, 0.85 (25%) in ωB97M(2) and 0.32 (9.4%) in CCSD(T). On the 3 that burn ligands, the mean absolute error was 1.68 eV (2.7% of the mean size) in ωB97M-V, 1.68 (2.7%) in ωB97M(2) and 0.32 (2.1%) in CCSD(T) (on the 1 that gave a value). No scored case had Rh or Ir.", "enthalpy_at_25_°C_eV": {"CCSD(T)": 3.17, "ωB97M-V": 3.33, "ωB97M(2)": 3.68}}}, "doses": [{"dose": "WF6", "sum": "WF6(g) → W(s) + 6 F*", "steps": [{"step": "WF6(g) → WF6*", "rev-vdW-DF2": [-1.14, 0.0, 3.7, 3.6, 3.6], "r²SCAN+rVV10": [-1.62, 0.0, 3.7, 3.6, 3.6], "optB88-vdW": [-1.32, 0.0, 3.7, 3.6, 3.6], "RPBE": [-0.17, 0.0, 2.7, 2.5, 2.5]}, {"step": "WF6* → WF5* + F*", "rev-vdW-DF2": [-1.99, 0.0, 13.0, 13.1, 13.1], "r²SCAN+rVV10": [-2.14, 0.0, 13.0, 13.1, 13.1], "optB88-vdW": [-1.86, 0.0, 13.0, 13.1, 13.1], "RPBE": [-1.49, 0.0, 12.4, 12.1, 12.0], "bonds_at_the_saddle": "W–F 2.18 Å", "log10_prefactor": 13.1}, {"step": "WF5* → WF4* + F*", "rev-vdW-DF2": [-0.54, 0.29, 9.2, 9.8, 10.1], "r²SCAN+rVV10": [-0.55, 0.28, 9.3, 9.9, 10.2], "optB88-vdW": [-0.55, 0.28, 9.3, 9.9, 10.2], "RPBE": [-0.55, 0.35, 8.5, 9.2, 9.6], "bonds_at_the_saddle": "W–F 2.09 Å", "log10_prefactor": 12.3}, {"step": "WF4* → WF3* + F*", "rev-vdW-DF2": [-0.26, 0.67, 5.8, 7.1, 7.9], "r²SCAN+rVV10": [-0.26, 0.74, 5.1, 6.5, 7.4], "optB88-vdW": [-0.24, 0.67, 5.8, 7.1, 7.9], "RPBE": [-0.27, 0.73, 5.3, 6.6, 7.5], "bonds_at_the_saddle": "W–F 2.48 Å", "log10_prefactor": 13.0}, {"step": "WF3* → WF2* + F*", "rev-vdW-DF2": [-0.03, 0.67, 6.2, 7.4, 8.3], "r²SCAN+rVV10": [-0.02, 0.72, 5.6, 6.9, 7.9], "optB88-vdW": [-0.03, 0.66, 6.3, 7.5, 8.4], "RPBE": [0.12, 0.59, 7.0, 8.1, 8.8], "bonds_at_the_saddle": "W–F 2.92 Å", "log10_prefactor": 13.3}, {"step": "WF2* → WF* + F*", "rev-vdW-DF2": [0.23, 0.71, 5.9, 7.2, 8.1], "r²SCAN+rVV10": [0.23, 0.79, 5.0, 6.5, 7.5], "optB88-vdW": [0.23, 0.71, 5.9, 7.2, 8.2], "RPBE": [0.08, 0.51, 8.1, 9.0, 9.7], "bonds_at_the_saddle": "W–F 2.59 Å", "log10_prefactor": 13.5}, {"step": "WF* → W* + F*", "rev-vdW-DF2": [0.62, 0.96, 2.4, 4.1, 5.4], "r²SCAN+rVV10": [0.65, 1.06, 1.3, 3.2, 4.6], "optB88-vdW": [0.61, 0.93, 2.6, 4.4, 5.6], "RPBE": [0.86, 1.13, 0.5, 2.6, 4.1], "bonds_at_the_saddle": "W–F 3.23 Å", "log10_prefactor": 12.5}, {"step": "W* → W(s)", "reaction_energy_eV": {"rev-vdW-DF2": -1.3, "r²SCAN+rVV10": -1.36, "optB88-vdW": -1.22, "RPBE": -1.2}}]}, {"dose": "CH3OH", "sum": "3/2 CH3OH(g) + 6 F* → 3/2 CO(g) + 6 HF(g)", "steps": [{"step": "CH3OH(g) → CH3OH*", "times": "3/2", "rev-vdW-DF2": [-0.9, 0.0, 5.2, 5.1, 5.1], "r²SCAN+rVV10": [-1.05, 0.0, 5.2, 5.1, 5.1], "optB88-vdW": [-0.92, 0.0, 5.2, 5.1, 5.1], "RPBE": [-0.32, 0.0, 4.8, 4.4, 4.2]}, {"step": "CH3OH* → CH3O* + H*", "times": "3/2", "rev-vdW-DF2": [-1.48, 0.32, 10.9, 11.2, 11.4], "r²SCAN+rVV10": [-1.67, 0.31, 10.9, 11.2, 11.4], "optB88-vdW": [-1.46, 0.37, 10.3, 10.7, 11.0], "RPBE": [-1.22, 0.47, 9.3, 9.9, 10.3], "bonds_at_the_saddle": "O–H 1.19 Å", "log10_prefactor": 14.0}, {"step": "CH3O* → HCHO* + H*", "times": "3/2", "rev-vdW-DF2": [-0.39, 0.85, 5.1, 6.4, 7.3], "r²SCAN+rVV10": [-0.58, 0.86, 5.0, 6.3, 7.3], "optB88-vdW": [-0.25, 0.93, 4.2, 5.7, 6.7], "RPBE": [-0.3, 0.9, 4.5, 5.9, 6.9], "bonds_at_the_saddle": "C–H 1.50 Å", "log10_prefactor": 13.9}, {"step": "HCHO* → HCO* + H*", "times": "3/2", "rev-vdW-DF2": [-0.59, 0.33, 10.6, 11.0, 11.4], "r²SCAN+rVV10": [-0.68, 0.34, 10.5, 11.0, 11.4], "optB88-vdW": [-0.57, 0.37, 10.2, 10.7, 11.1], "RPBE": [-0.58, 0.35, 10.4, 10.9, 11.3], "bonds_at_the_saddle": "C–H 1.61 Å", "log10_prefactor": 14.0}, {"step": "HCO* → CO* + H*", "times": "3/2", "rev-vdW-DF2": [-0.02, 0.92, 5.1, 6.6, 7.7], "r²SCAN+rVV10": [-0.12, 0.94, 4.9, 6.5, 7.6], "optB88-vdW": [0.01, 0.96, 4.6, 6.2, 7.4], "RPBE": [-0.18, 0.79, 6.4, 7.7, 8.7], "bonds_at_the_saddle": "C–H 1.45 Å", "log10_prefactor": 14.7}, {"step": "CO* → CO(g)", "times": "3/2", "rev-vdW-DF2": [2.05, 2.05, -5.1, -1.4, 1.2], "r²SCAN+rVV10": [2.33, 2.33, -8.1, -3.9, -1.0], "optB88-vdW": [1.95, 1.95, -4.0, -0.5, 1.9], "RPBE": [1.52, 1.52, 0.5, 3.2, 5.1], "log10_prefactor": 16.6}, {"step": "F* + H* → HF*", "times": "6", "rev-vdW-DF2": [1.61, 1.69, -4.2, -1.1, 1.1], "r²SCAN+rVV10": [1.81, 1.89, -6.3, -2.8, -0.4], "optB88-vdW": [1.64, 1.74, -4.6, -1.5, 0.8], "RPBE": [1.44, 1.58, -3.0, -0.1, 2.0], "bonds_at_the_saddle": "F–H 1.15 Å", "log10_prefactor": 13.8}, {"step": "HF* → HF(g)", "times": "6", "rev-vdW-DF2": [0.31, 0.31, 11.0, 11.5, 11.8], "r²SCAN+rVV10": [0.41, 0.41, 9.9, 10.6, 11.1], "optB88-vdW": [0.31, 0.31, 11.0, 11.5, 11.8], "RPBE": [0.04, 0.04, 13.0, 13.1, 13.1], "log10_prefactor": 14.2}]}]}, "competing_reactions": {"fastest_steps_of_each_reactant_and_ligand": {"WF6*": [{"step": "WF6* → WF5* + F*", "values": "as above"}, {"step": "WF6* + H* → WF5* + HF*", "note": "Its top isn't a converged saddle, but is held where a learned potential's was. In DFT further bonds parted beyond its top.", "rev-vdW-DF2": [-0.37, 4.4, 5.8, 6.9], "r²SCAN+rVV10": [-0.33, 0.83, 3.8, 5.4, 6.5], "optB88-vdW": [-0.22, 4.4, 5.9, 6.9], "RPBE": [-0.05, 0.65, 5.7, 6.9, 7.8], "log10_prefactor": 12.6}, {"step": "WF6* → WF6(g)", "rev-vdW-DF2": [1.14, 1.14, 3.7, 5.6, 7.0], "r²SCAN+rVV10": [1.62, 1.62, -1.5, 1.4, 3.4], "optB88-vdW": [1.32, 1.32, 1.8, 4.1, 5.7], "RPBE": [0.17, 0.17, 13.0, 13.1, 13.1], "log10_prefactor": 15.7}], "CH3OH*": [{"step": "CH3OH* → CH3O* + H*", "values": "as above"}, {"step": "CH3OH* + F* → CH3O* + HF*", "rev-vdW-DF2": [0.14, 0.43, 8.9, 9.7, 10.2], "r²SCAN+rVV10": [0.14, 0.47, 8.5, 9.3, 9.9], "optB88-vdW": [0.18, 0.46, 8.7, 9.4, 10.0], "RPBE": [0.23, 0.51, 8.1, 9.0, 9.6], "bonds_at_the_saddle": "O–H 2.31 Å, H–F 0.95 Å", "log10_prefactor": 13.5}, {"step": "CH3OH* → CH3OH(g)", "rev-vdW-DF2": [0.9, 0.9, 7.2, 8.7, 9.7], "r²SCAN+rVV10": [1.05, 1.05, 5.6, 7.4, 8.6], "optB88-vdW": [0.92, 0.92, 7.0, 8.5, 9.6], "RPBE": [0.32, 0.32, 13.0, 13.1, 13.1], "log10_prefactor": 16.6}]}, "the_precursor_alone": {"about": "One dose and purge of the precursor on the clean face at 400 °C, in rev-vdW-DF2's simulation.", "gases_given_off_less_taken_up_per_nm2": {"WF6(g)": -2.4, "WF5(g)": 0.21}, "left_on_each_nm2": {"F*": 13}, "doubt": "For its gases to leave at 400 °C, the model's crowding has to weaken their binding: WF5's by at least 1.1 eV. On a real face they may stay, or react in another way.", "one_of_its_routes": "WF6(g) → W(s) + 6 F*", "steps": [{"step": "WF6(g) → WF6*", "values": "as above"}, {"step": "WF6* → WF5* + F*", "values": "as above"}, {"step": "WF5* → WF4* + F*", "values": "as above"}, {"step": "WF4* → WF3* + F*", "values": "as above"}, {"step": "WF3* → WF2* + F*", "values": "as above"}, {"step": "WF2* → WF* + F*", "values": "as above"}, {"step": "WF* → W* + F*", "values": "as above"}, {"step": "W* → W(s)", "values": "as above"}]}, "by_thermodynamics": {"about": "Each reactant's most favourable overall reaction by itself or with the film, whatever its rate, among the calculated solids and this network's gases, by rev-vdW-DF2's free energy at 300 °C.", "WF6": "none", "CH3OH": {"reaction": "1.362 W(s) + CH3OH(g) → 0.02128 W17O47(s) + WC(s) + 2 H2(g)", "electronic energy, and free energy at 200, 300 and 400 °C with each gas at 1 bar, in eV": {"rev-vdW-DF2": [-1.29, -1.99, -2.04, -2.11], "r²SCAN+rVV10": [-1.2, -1.9, -1.96, -2.02], "optB88-vdW": [-1.41, -2.11, -2.16, -2.23], "RPBE": [-0.6, -1.29, -1.35, -1.41]}, "agreement": "The functionals agree on the sign at 300 °C, where they differ by up to 0.81 eV, or 43% of its mean size."}}, "decomposition_in_the_gas": {"method": "Single points in Gaussian bases in our DFT code, on PBE0-D3(BJ) structures, for the single steps that a search with the learned potential OrbMol-v2 found likeliest. Saddles have transition-state theory's rates, and bonds that break without one a ceiling, from rejoining at every collision. The rates are for 10 Pa of the vapour in 100 Pa of N2, and are forward ones alone, so less is lost where the products rejoin. Surfaces, chains and routes of several steps aren't counted, and can be far faster. Against 5 measured rates of silanes' and aluminium alkyls' eliminations at high pressure, the rates were off by a mean factor of 18.1 in ωB97M-V, 19.8 in PBE0-D3(BJ) and 86.0 in r²SCAN-D4. As free-energy barriers, in ωB97M-V, 8 differences between them of over 0.2 eV (0.68 on average) were 29% off, and 100% had the right sign. So ωB97M-V missed our pass mark (tenfold, with differences under 50% off and 85% right in sign). No transition metal's rate was checked, nor the slowing at low pressure. These rates aren't in the simulation.", "WF6": {"fastest_at_400_°C": "WF6 → WF5 + F", "log10 of a ceiling on the calculated channels' forward rate per second at 200, 300 and 400 °C": {"ωB97M-V": [-33.5, -24.4, -18.0], "PBE0-D3(BJ)": [-33.9, -24.7, -18.2], "r²SCAN-D4": [-38.8, -28.7, -21.6], "ωB97M(2)": [-34.9, -25.5, -18.9], "CCSD(T)": [-35.2, -25.7, -19.1]}}, "CH3OH": {"fastest_at_400_°C": "CH3OH → CH3 + OH", "log10 of a ceiling on the calculated channels' forward rate per second at 200, 300 and 400 °C": {"ωB97M-V": [-27.2, -20.1, -15.0], "PBE0-D3(BJ)": [-26.3, -19.3, -14.4], "r²SCAN-D4": [-24.5, -17.9, -13.2], "ωB97M(2)": [-27.5, -20.3, -15.2], "CCSD(T)": [-26.8, -19.7, -14.8]}}}}, "simulated_growth": {"about": "Simulated every 25 °C. Growth is the metal's atoms a nm² in the last cycle, and counts from 0.15. It's unlimited, as in chemical vapour deposition, if it's over 30 or if a dose of the precursor by itself still deposits over a quarter as much after 200 to 1,900 s of it, on the shared steps, which lack any traps or routes that this cycle's add. That deposit may then still be changing, by tenfold or more. What one reactant deposits otherwise is named at about that share, and etching is a net loss of the metal. Such rates assume an endless supply of gas. Self-limited growth needn't be saturated, since the cycle may clear the residues that stop a reactant by itself. A window is where growth is self-limited, the metal's share of the deposit is within 9 at.% of the film's, the precursor doesn't go on depositing with its residues, and no foreign solid is named. One is named only if it's favoured at the end of every dose (in unlimited growth, of the precursor's), among the elements and the incomplete set of compounds, nearly all binary, that were calculated. The face also has to hold over one atom a nm² of each of its foreign elements, even if only in whole ligands, so a solid may be favoured within a window too. Of several, the one that gains most for each of its atoms is named, though another may be more stable. All four functionals put every checked deposition from a halide, a carbonyl or RuO4 too far uphill, by about half of its enthalpy's mean size, so a lack of growth, or etching, may be false even where they agree.", "rev-vdW-DF2": {"outcomes": {"50 to 600 °C": "no growth of W, with solid C favoured", "625 °C": "no growth of W, with solid WC favoured", "650 °C": "self-limited growth, with solid WC favoured"}, "°C": [100, 150, 200, 250, 300, 350, 400], "W in a cycle": [0, 0, 0, 0, 0, 0, 0], "W from the precursor alone": [0, 0, 0, 0.028, 0.01, 0, 0], "still_changing_in_the_last_cycle": "625 to 650 °C", "at_400_°C_where_the_cycles_give_no_growth": {"left_on_each_nm2": {"O*": 6.9, "C2*": 3.6}}}, "r²SCAN+rVV10": {"outcomes": {"50 to 75 °C": "no growth of W, with solid WC favoured", "100 to 650 °C": "no growth of W, with solid C favoured"}, "°C": [100, 150, 200, 250, 300, 350, 400], "W in a cycle": [0, 0, 0, 0, 0, 0, 0], "W from the precursor alone": [0, 0, 0, 0, 0.016, 0, 0], "at_400_°C_where_the_cycles_give_no_growth": {"left_on_each_nm2": {"O*": 6.2, "C2*": 3.9}}}, "optB88-vdW": {"outcomes": {"50 to 600 °C": "no growth of W, with solid C favoured", "625 to 650 °C": "no growth of W, with solid WC favoured"}, "°C": [100, 150, 200, 250, 300, 350, 400], "W in a cycle": [0, 0, 0, 0, 0, 0, 0], "W from the precursor alone": [0, 0, 0, 0.028, 0, 0, 0], "still_changing_in_the_last_cycle": "600 to 650 °C", "at_400_°C_where_the_cycles_give_no_growth": {"left_on_each_nm2": {"O*": 6.3, "C2*": 3.8}}}, "RPBE": {"outcomes": {"50 to 150 °C": "no growth of W", "175 to 400 °C": "no growth of W, with solid WC favoured", "425 to 650 °C": "etching, with solid WC favoured"}, "°C": [100, 150, 200, 250, 300, 350, 400], "W in a cycle": [0, 0, 0, 0, -0.012, -0.025, -0.15], "W from the precursor alone": [0, 0, 0.0093, 0.0079, -0.041, -0.28, -1.3], "still_changing_in_the_last_cycle": "325 to 550 °C", "at_400_°C_where_the_cycles_give_no_growth": {"left_on_each_nm2": {"C2*": 5.2, "F*": 0.28, "C*": 0.065}}}, "rev-vdW-DF2, if every adsorbate crowds every other": {"50 °C": "no growth of W", "75 to 100 °C": "no growth of W, with solid WC favoured", "125 to 350 °C": "no growth of W, with solid C favoured", "375 to 475 °C": "no growth of W, with solid WC favoured", "500 to 525 °C": "no growth of W, with solid C favoured", "550 to 625 °C": "no growth of W, with solid WC favoured", "650 °C": "self-limited growth, with solid WC favoured"}, "rev-vdW-DF2, if a metal atom can join or leave the film with one halogen, as at a kink": {"50 to 100 °C": "no growth of W, with solid C favoured", "125 °C": "no growth of W", "150 to 600 °C": "no growth of W, with solid C favoured", "625 to 650 °C": "etching, with solid WC favoured"}}, "one_simulated_cycle": {"about": "Cycle 100 of rev-vdW-DF2's simulation at 650 °C, on each nm². Only the largest amounts are given.", "doses": [{"dose": "WF6", "gases_given_off_less_taken_up": {"WF6(g)": -0.43, "WF5(g)": 0.23}, "left_after_its_purge": {"C2*": 6.3, "F*": 1.4, "C*": 0.11}}, {"dose": "CH3OH", "gases_given_off_less_taken_up": {"H2(g)": 180, "CH3OH(g)": -91, "CO(g)": 87, "HCHO(g)": 3.7, "HF(g)": 1.3, "WOF4(g)": 0.0086}, "left_after_its_purge": {"C2*": 6.2, "C*": 0.44}}], "atoms_still_piling_up_in_each_cycle": {"C": 0.0088}}, "simulated_window_up_to_400_°C": {"rev-vdW-DF2": "none", "r²SCAN+rVV10": "none", "optB88-vdW": "none", "RPBE": "none", "agreement": "No functional has one.", "rev-vdW-DF2, if every adsorbate crowds every other": "none", "rev-vdW-DF2, if a metal atom can join or leave the film with one halogen, as at a kink": "none"}}